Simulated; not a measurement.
{"formula": "Na6PdF12", "space_group": "P-1", "property": "Bader charges", "method": {"name": "r²SCAN, with Bader's analysis of the density", "program": "our DFT code", "known_error": "In our tests on over 100 crystals, our DFT code's and VASP's mean charges of an element differed by 0.01 e in the median, and by about 0.3 e at most, in perchlorates, where our DFT code's match a calculation with all the electrons."}, "notes": ["Sites are numbered by element in the order of the structure's list, and are given only where an element's atoms differ by 0.05 e or more.", "A Bader charge is not an oxidation state: in a salt it's usually smaller, and in an alloy it also counts how the atoms share the space.", "Our own script averages the atoms' charges, and gives any maximum of the density on a bond between two like atoms of a non-metal or metalloid to those atoms.", "The remaining notes are on the crystal's structure and ground state.", "Where the moments lie on non-metals, the gap in r²SCAN can be far narrower than a hybrid functional's.", "r²SCAN can choose the wrong magnetic order, or give one to a crystal that really has none."], "caution": "The crystal's structure or ground state is in some doubt; see the notes after the results.", "values": {"mean_charges_e": {"Na": 0.91, "Pd": 1.89, "F": -0.61}, "charges_of_unlike_sites_e": {"F1": -0.63, "F2": -0.62, "F3": -0.46, "F4": -0.62, "F5": -0.81, "F6": -0.52}, "mean_basin_volumes_Å3": {"Na": 8.3, "Pd": 10.5, "F": 16.1}}, "structure": {"cell": {"a": 6.347, "b": 6.42, "c": 6.508, "alpha": 101.87, "beta": 93.74, "gamma": 99.65}, "sites": [["Na", "2i", 0.1613, 0.2822, 0.6085], ["Na", "2i", 0.3041, 0.6002, 0.1259], ["Na", "2i", 0.3821, 0.8286, 0.7068], ["Pd", "1a", 0, 0, 0], ["F", "2i", 0.0321, 0.9365, 0.7034], ["F", "2i", 0.0432, 0.2964, 0.9763], ["F", "2i", 0.1293, 0.5619, 0.4386], ["F", "2i", 0.3, 0.9966, 0.0506], ["F", "2i", 0.4103, 0.5325, 0.8024], ["F", "2i", 0.4726, 0.1449, 0.5943]], "relaxed_in": "r²SCAN", "starting_structure": "a calculated one from the Alexandria database"}, "ground_state": {"method": "r²SCAN", "program": "our DFT code", "energy_above_hull_meV_per_atom": 30, "magnetic_order": "antiferromagnetic", "kind_of_order_is_decided_in_this_method": false}, "notes_on_the_results": {"notes": ["The remaining notes are on the crystal's structure and ground state.", "The crystal's relaxation began in space group R-3 with 19 atoms in the primitive cell, and didn't keep that symmetry.", "The magnetic order is undecided, since the lowest states are too close to rank with confidence.", "Against the structure on which the magnetic orders were first compared, the lowest one's relaxation strains the crystal by up to 5.7% and shifts atoms by up to 0.24 Å."]}, "run_times": {"this_property": ["Our DFT code, r²SCAN single point with Bader charges (38 atoms, 6×6×6 k-mesh, spin-polarised): 4.6 min on 16 vCPUs (Intel Xeon)."]}}